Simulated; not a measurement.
{"formula": "BiVO4", "space_group": "Pnna", "property": "phonon spectrum", "method": {"name": "harmonic phonons by finite displacements in r²SCAN", "program": "Our DFT code for the forces and phonopy 4.13 for the interpolation, with our own scripts for the force constants and sums", "known_error": "In our tests of r²SCAN, 11 of 136 crystals with a measured structure had an imaginary mode, and in 7 crystals whose lowest mode was at 20i to 73i cm⁻¹, VASP's lay within 9 cm⁻¹ of it."}, "notes": ["The LO–TO splitting is from Born charges and ε∞ found by perturbation theory in our DFT code with r²SCAN.", "The zone's boundary is listed only where a wave doubles the cell.", "A negative frequency is an imaginary one.", "Wavevectors q are in the reciprocal axes of the conventional cell.", "The vibrations are calculated without spin–orbit coupling, which can shift them with such heavy atoms."], "caution": "Some of these results are doubtful; see the notes after them.", "values": {"has_imaginary_modes": null, "highest_frequency_cm-1": 924, "optical_frequencies_at_gamma_cm-1": [12, 44, 64, 83, 96, 96, 99, 100, 111, 122, 124, 126, 128, 130, 137, 139, 149, 151, 165, 181, 189, 203, 206, 220, 223, 231, 235, 256, 267, 288, 297, 302, 330, 332, 334, 353, 361, 371, 389, 394, 396, 408, 409, 409, 414, 425, 433, 438, 455, 457, 477, 481, 498, 520, 541, 576, 604, 639, 667, 690, 693, 715, 717, 810, 814, 840, 892, 921, 924], "frequencies_at_zone_boundary_cm-1": {"q = (0, 1/2, 0)": [19, 19, 36, 36, 64, 64, 69, 69, 96, 96, 115, 115, 120, 120, 132, 132, 133, 133, 148, 148, 165, 165, 194, 194, 208, 208, 223, 223, 242, 242, 278, 278, 287, 287, 312, 312, 333, 333, 358, 358, 387, 387, 401, 401, 410, 410, 415, 415, 422, 422, 443, 443, 470, 470, 508, 508, 547, 547, 628, 628, 675, 675, 705, 705, 709, 709, 812, 812, 889, 889, 922, 922], "q = (1/2, 0, 0)": [36, 36, 59, 59, 77, 77, 97, 97, 100, 100, 112, 112, 128, 128, 136, 136, 143, 143, 158, 158, 174, 174, 182, 182, 197, 197, 204, 204, 218, 218, 236, 236, 302, 302, 320, 320, 344, 344, 357, 357, 378, 378, 393, 393, 400, 400, 405, 405, 431, 431, 467, 467, 472, 472, 506, 506, 515, 515, 601, 601, 648, 648, 673, 673, 774, 774, 803, 803, 893, 893, 903, 903], "q = (1/2, 0, 1/2)": [36, 36, 56, 56, 68, 68, 80, 80, 112, 112, 143, 143, 148, 148, 151, 151, 166, 166, 170, 170, 174, 174, 175, 175, 199, 199, 217, 217, 241, 241, 249, 249, 298, 298, 303, 303, 330, 330, 341, 341, 386, 386, 393, 393, 401, 401, 404, 404, 426, 426, 459, 459, 469, 469, 487, 487, 534, 534, 558, 558, 673, 673, 682, 682, 762, 762, 768, 768, 908, 908, 916, 916], "q = (0, 1/2, 1/2)": [40, 40, 55, 55, 66, 66, 92, 92, 100, 100, 101, 101, 123, 123, 124, 124, 139, 139, 162, 162, 176, 176, 184, 184, 220, 220, 233, 233, 234, 234, 239, 239, 300, 300, 308, 308, 323, 323, 337, 337, 378, 378, 390, 390, 404, 404, 421, 421, 425, 425, 455, 455, 469, 469, 479, 479, 539, 539, 591, 591, 610, 610, 695, 695, 810, 810, 833, 833, 890, 890, 900, 900], "q = (1/2, 1/2, 1/2)": [46, 46, 49, 49, 66, 66, 84, 84, 120, 120, 130, 130, 147, 147, 155, 155, 155, 155, 161, 161, 178, 178, 189, 189, 212, 212, 214, 214, 242, 242, 244, 244, 286, 286, 313, 313, 336, 336, 337, 337, 383, 383, 390, 390, 406, 406, 411, 411, 435, 435, 445, 445, 466, 466, 477, 477, 518, 518, 599, 599, 643, 643, 695, 695, 757, 757, 773, 773, 906, 906, 917, 917], "q = (0, 0, 1/2)": [51, 51, 62, 62, 70, 70, 72, 72, 81, 81, 120, 120, 125, 125, 130, 130, 132, 132, 164, 164, 171, 171, 193, 193, 215, 215, 231, 231, 236, 236, 241, 241, 294, 294, 316, 316, 319, 319, 337, 337, 377, 377, 387, 387, 413, 413, 419, 419, 422, 422, 449, 449, 461, 461, 517, 517, 521, 521, 577, 577, 619, 619, 695, 695, 810, 810, 833, 833, 887, 887, 904, 904], "q = (1/2, 1/2, 0)": [60, 60, 60, 60, 73, 73, 73, 73, 116, 116, 116, 116, 129, 129, 129, 129, 146, 146, 146, 146, 182, 182, 182, 182, 197, 197, 197, 197, 231, 231, 231, 231, 310, 310, 310, 310, 350, 350, 350, 350, 385, 385, 385, 385, 402, 402, 402, 402, 444, 444, 444, 444, 487, 487, 487, 487, 564, 564, 564, 564, 664, 664, 664, 664, 789, 789, 789, 789, 898, 898, 898, 898]}, "dispersion_cm-1": {"(ζ, 0, 0)": {"ζ = 0": [0, 0, 0, 12, 44, 64, 83, 96, 96, 100, 111, 118, 122, 125, 126, 127, 130, 137, 139, 149, 160, 165, 181, 189, 203, 205, 221, 223, 231, 235, 256, 267, 288, 297, 303, 330, 332, 334, 357, 361, 371, 394, 395, 396, 408, 409, 409, 414, 425, 438, 455, 457, 477, 481, 498, 517, 520, 541, 576, 604, 639, 685, 690, 693, 715, 717, 814, 840, 874, 892, 921, 924], "ζ = 1/8*": [-4, 11, 28, 28, 46, 66, 82, 96, 101, 105, 108, 110, 121, 124, 127, 133, 133, 138, 148, 149, 157, 169, 177, 192, 199, 205, 219, 222, 228, 230, 252, 270, 280, 303, 306, 328, 332, 336, 357, 364, 371, 393, 393, 395, 405, 407, 407, 414, 426, 437, 455, 458, 478, 480, 499, 516, 518, 537, 585, 603, 643, 660, 699, 700, 711, 723, 825, 835, 876, 885, 919, 923], "ζ = 1/4*": [10, 28, 45, 51, 53, 73, 82, 99, 101, 107, 112, 115, 118, 122, 128, 135, 139, 140, 151, 153, 169, 170, 180, 183, 201, 208, 211, 217, 219, 221, 241, 268, 279, 306, 319, 322, 335, 339, 358, 370, 370, 389, 392, 394, 397, 403, 406, 413, 428, 435, 455, 461, 477, 479, 503, 512, 513, 529, 601, 603, 632, 651, 695, 696, 719, 743, 822, 849, 864, 884, 914, 920], "ζ = 1/2": [36, 36, 59, 59, 77, 77, 97, 97, 100, 100, 112, 112, 128, 128, 136, 136, 143, 143, 158, 158, 174, 174, 182, 182, 197, 197, 204, 204, 218, 218, 236, 236, 302, 302, 320, 320, 344, 344, 357, 357, 378, 378, 393, 393, 400, 400, 405, 405, 431, 431, 467, 467, 472, 472, 506, 506, 515, 515, 601, 601, 648, 648, 673, 673, 774, 774, 803, 803, 893, 893, 903, 903]}, "(0, ζ, 0)": {"ζ = 0": [0, 0, 0, 13, 44, 64, 83, 96, 97, 99, 100, 111, 122, 124, 126, 127, 137, 139, 144, 149, 151, 181, 189, 203, 205, 221, 223, 231, 235, 249, 256, 269, 288, 297, 303, 330, 332, 334, 353, 371, 374, 389, 394, 396, 408, 409, 414, 419, 425, 433, 438, 455, 457, 477, 481, 520, 541, 576, 604, 639, 667, 690, 693, 694, 715, 717, 810, 814, 886, 892, 921, 924], "ζ = 1/4*": [13, 16, 20, 37, 44, 63, 72, 91, 96, 97, 107, 112, 120, 127, 128, 129, 135, 137, 146, 148, 154, 181, 184, 201, 206, 221, 222, 223, 235, 247, 266, 275, 285, 298, 301, 324, 332, 334, 355, 364, 382, 389, 397, 398, 405, 412, 415, 420, 424, 425, 439, 451, 461, 475, 491, 518, 542, 563, 615, 637, 669, 683, 696, 701, 712, 714, 810, 813, 887, 892, 922, 923], "ζ = 1/2": [19, 19, 36, 36, 64, 64, 69, 69, 96, 96, 115, 115, 120, 120, 132, 132, 133, 133, 148, 148, 165, 165, 194, 194, 208, 208, 223, 223, 242, 242, 278, 278, 287, 287, 312, 312, 333, 333, 358, 358, 387, 387, 401, 401, 410, 410, 415, 415, 422, 422, 443, 443, 470, 470, 508, 508, 547, 547, 628, 628, 675, 675, 705, 705, 709, 709, 812, 812, 889, 889, 922, 922]}, "(0, 0, ζ)": {"ζ = 0": [0, 0, 0, 12, 44, 64, 83, 96, 96, 99, 100, 111, 122, 124, 126, 130, 137, 139, 149, 151, 162, 165, 181, 189, 203, 205, 221, 223, 231, 235, 256, 267, 288, 297, 303, 330, 334, 340, 353, 361, 371, 389, 394, 396, 408, 409, 414, 418, 425, 433, 438, 455, 457, 477, 481, 498, 520, 576, 604, 622, 639, 667, 690, 693, 717, 810, 814, 840, 872, 892, 921, 924], "ζ = 1/8": [-4, 17, 32, 33, 45, 63, 79, 86, 97, 104, 106, 111, 115, 123, 129, 137, 138, 138, 144, 150, 161, 168, 187, 191, 202, 206, 220, 226, 228, 232, 254, 268, 281, 299, 305, 332, 332, 337, 352, 363, 367, 383, 396, 397, 398, 410, 415, 417, 430, 431, 442, 455, 455, 472, 490, 501, 520, 567, 600, 616, 632, 637, 689, 715, 738, 814, 815, 838, 875, 885, 920, 922], "ζ = 1/4*": [17, 36, 48, 50, 51, 63, 76, 81, 100, 101, 109, 115, 123, 125, 130, 131, 134, 136, 151, 156, 162, 174, 194, 194, 198, 215, 220, 225, 229, 231, 249, 269, 272, 304, 308, 327, 331, 334, 343, 357, 368, 377, 389, 395, 401, 408, 416, 417, 427, 434, 448, 451, 456, 468, 501, 508, 522, 542, 590, 602, 620, 631, 689, 710, 778, 817, 831, 834, 866, 885, 914, 918], "ζ = 1/2": [51, 51, 62, 62, 70, 70, 72, 72, 81, 81, 120, 120, 125, 125, 130, 130, 132, 132, 164, 164, 171, 171, 193, 193, 215, 215, 231, 231, 236, 236, 241, 241, 294, 294, 316, 316, 319, 319, 337, 337, 377, 377, 387, 387, 413, 413, 419, 419, 422, 422, 449, 449, 461, 461, 517, 517, 521, 521, 577, 577, 619, 619, 695, 695, 810, 810, 833, 833, 887, 887, 904, 904]}}, "density_of_states": {"bin_width_cm-1": 50, "percent_of_modes": [4, 8, 13, 10, 9, 3, 8, 8, 9, 6, 3, 2, 3, 3, 1, 3, 2, 2, 3], "percent_imaginary": "<0.1"}, "mean_frequency_cm-1": null, "zero_point_energy_meV_per_atom": null, "vibrational_entropy_J_per_K_mol_atoms": null, "isochoric_heat_capacity_J_per_K_mol_atoms": null}, "measured": ["Measured on BiVO4 (monoclinic scheelite (clinobisvanite), C2/c): highest zone-centre phonon 826 cm⁻¹ (powder, Raman spectroscopy).", "Measured on BiVO4 (C2/c): highest zone-centre phonon 820 cm⁻¹ (powder, symmetric V-O stretching, Raman-active modes only, Raman spectroscopy).", "Measured on BiVO4 (monoclinic fergusonite-type (scheelite-derived), C2/c): highest zone-centre phonon 830 cm⁻¹ (single crystal, 300 K, Raman spectroscopy)."], "structure": {"cell": {"a": 5.753, "b": 11.062, "c": 4.89}, "sites": [["Bi", "4c", 0.25, 0, 0.2215], ["V", "4d", 0.6735, 0.25, 0.25], ["O", "8e", 0.085, 0.1022, 0.9019], ["O", "8e", 0.1484, 0.6969, -0.0092]], "relaxed_in": "r²SCAN", "starting_structure": "a guess, made by putting other elements into a known structure and scaling its cell"}, "ground_state": {"method": "r²SCAN", "program": "our DFT code", "energy_above_hull_meV_per_atom": 61, "magnetic_order": "none"}, "notes_on_the_results": {"notes": ["The force constants are from frozen waves at 8 distinct wavevectors, on a superlattice that is at least 9 Å across. One more wave was calculated, where the interpolation was imaginary.", "It isn't settled whether any mode is imaginary. The lowest calculated mode is 4i cm⁻¹ at q = (0, 0, 1/8). That mode's stiffness is within the calculation's noise of zero. It has 58% of its kinetic energy on Bi, 25% on O and 17% on V, and moves the atoms mostly along a. O moves furthest.", "The optical frequencies at Γ are without the shift of the longitudinal modes, which takes none above the highest.", "The sums over the modes don't count as values, since they need every mode to be real, which is in doubt. With every imaginary mode taken as a real one of the same size, the sums over the zone give a mean frequency of 357 cm⁻¹, a zero-point energy of 66.4 meV per atom, and at 298 K an entropy of 22.0 and a heat capacity of 19.0 J/(K·mol of atoms).", "The dispersion's lines are in the reciprocal axes of the conventional cell, and run from Γ up to the wave that doubles the primitive cell. A point with * is interpolated, which is least sure for the lowest branches, and can make a real mode imaginary. At ζ = 0 the longitudinal modes have their shift for that direction. On a superlattice under 10 Å across, a low mode with * can be off by half or more, as one was in our test of HfVGe. A mode with * that lies below the lowest calculated one may be the interpolation's own error. Here the interpolation may well make the lowest modes too soft.", "The remaining notes are on the crystal's structure and ground state.", "The crystal lies 61 meV per atom above another structure of this formula, one from the Materials Project in space group I4_1/a.", "Without spin–orbit coupling, a wide gap in r²SCAN of an oxide of Bi is typically within about 10% of the measured edge of absorption."]}, "run_times": {"this_property": ["Our DFT code, r²SCAN single point, 2 runs (24 atoms): 30 s (64 k-points) and 38 s (120 k-points) on 4 vCPUs (Intel Xeon).", "Our DFT code, r²SCAN single point, 95 runs: from 10 s (24 atoms, 64 k-points) to 12 min (192 atoms, 15 k-points) on 16 vCPUs, summing to 2.3 h.", "Our DFT code, r²SCAN DFPT permittivity and Born charges with their ground state (24 atoms, 48 k-points, further k-points of its own for the field's response): 28 s on 16 vCPUs (Intel Xeon).", "phonopy, phonon spectrum and thermal properties from given force constants (24 atoms): 10 s on 4 vCPUs (Intel Xeon).", "phonopy, phonon density of states from given force constants (24 atoms): 2 s on 4 vCPUs (Intel Xeon).", "phonopy, phonon dispersion from given force constants (24 atoms): 2 s on 4 vCPUs (Intel Xeon).", "Together these used 37 vCPU-hours."]}}